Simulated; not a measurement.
{"formula": "C20H8CoN6S8", "space_group": "P-1", "property": "band gap and magnetic moments under pressure", "method": {"name": "r²SCAN+rVV10, from cells of slightly less and more volume with the shape and atoms relaxed, at 0 K", "program": "dft", "known_error": "In our tests of r²SCAN on nine mostly stiff crystals without moments, the gap's dE/d ln V was on average 1.0 eV from the measured one and its dE/dP 7 meV per GPa, though a soft crystal's error per GPa can be many times that, and those tests say nothing of a magnet's slopes."}, "notes": ["Its molecules, chains or layers are only weakly bound to one another, so the modulus, and any slope per GPa, is rough.", "The remaining notes are on the crystal's structure and ground state.", "Without a U, the gap in r²SCAN+rVV10 of a compound with moments on an open d shell can be several times too narrow.", "r²SCAN+rVV10 can choose the wrong magnetic order, or give one to a crystal that really has none."], "caution": "Some of these results are doubtful; see the notes after them.", "values": {"gap_slope_with_pressure_meV_per_GPa": 69.2, "gap_slope_with_log_volume_eV": -0.8, "least_direct_gap_slope_with_log_volume_eV": -0.76, "log_moment_slope_with_log_volume": null, "hydrostatic_bulk_modulus_GPa": 11.6}, "structure": {"cell": {"a": 6.892, "b": 7.116, "c": 12.791, "alpha": 78.6, "beta": 79.3, "gamma": 71.86}, "sites": [["Co", "1a", 0, 0, 0], ["C", "2i", 0.0655, 0.3338, 0.648], ["C", "2i", 0.115, 0.8404, 0.6695], ["C", "2i", 0.1223, 0.8773, 0.773], ["C", "2i", 0.1431, 0.3465, 0.739], ["C", "2i", 0.2036, 0.2798, 0.5585], ["C", "2i", 0.3095, 0.8422, 0.8089], ["C", "2i", 0.3573, 0.3029, 0.7391], ["C", "2i", 0.4165, 0.2365, 0.5589], ["C", "2i", 0.4992, 0.759, 0.7483], ["C", "2i", 0.4962, 0.2457, 0.6485], ["N", "2i", 0.116, 0.8072, 0.5842], ["N", "2i", 0.1881, 0.4143, 0.9198], ["N", "2i", 0.3415, 0.3163, 0.2967], ["H", "2i", 0.0988, 0.6285, 0.3528], ["H", "2i", 0.1461, 0.2701, 0.4872], ["H", "2i", 0.3391, 0.7909, 0.3515], ["H", "2i", 0.4786, 0.8044, 0.5124], ["S", "2i", 0.0034, 0.4126, 0.8596], ["S", "2i", 0.1033, 0.0374, 0.1437], ["S", "2i", 0.3196, 0.8885, 0.9345], ["S", "2i", 0.4163, 0.3268, 0.8596]], "relaxed_in": "r²SCAN+rVV10", "starting_structure": "a measured one from the Crystallography Open Database"}, "ground_state": {"method": "r²SCAN+rVV10", "program": "dft", "energy_above_hull_meV_per_atom": 363, "band_gap_eV": 0.74, "magnetic_order": "ferromagnetic", "kind_of_order_is_decided_in_this_method": false}, "notes_on_the_results": {"notes": ["With 2% less and more volume (steps of 0.02 in ln V), and the shape and atoms relaxed, in the same magnetic order, the pressure changes by +0.25 and −0.21 GPa, which is a bulk modulus of 11.6 GPa. Each 1% of volume changes a by 0.60%, b by 0.44% and c by 0.12%, and the angles too.", "The r²SCAN+rVV10 gap changes by +16 meV when squeezed and by −16 meV when stretched, so dE/d ln V is −0.80 eV and dE/dP is 69.2 meV per GPa.", "The least direct gap changes by +16 meV when squeezed and by −15 meV when stretched, so its dE/d ln V is −0.76 eV and its dE/dP is 66.0 meV per GPa.", "The moments are too weak for a slope, at 0.042 μB per atom. From the squeezed cell to the stretched one, the integral of the spin density's size is 0.042, 0.042 and 0.042 μB per atom.", "A slope of under 1 eV in the volume is within the method's error, so even its sign is unsure.", "The remaining notes are on the crystal's structure and ground state.", "The magnetic order is undecided, since the lowest states are too close to rank with confidence."]}, "run_times": {"this_property": ["r²SCAN+rVV10 relaxation in a fixed cell, 11 runs (43 atoms, 80 k-points, spin-polarised): from 81 s (1 step) to 7.8 min (11 steps) on 16 vCPUs, summing to 48 min.", "r²SCAN+rVV10 single point with band energies, 3 runs (43 atoms, 80 k-points, bands at 44 k-points, spin-polarised): 84 s to 2.6 min each on 16 vCPUs (Intel Xeon), summing to 5.4 min.", "Together these used 14 vCPU-hours."]}}